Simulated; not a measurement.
{"step": "CH3CCC(CH3)O* → CH3CCCCH3* + O*", "face": "RuAl(100)", "about": "Part of a network of reactions for the thermal atomic layer deposition of RuAl on itself. The slab was cut from the crystal at rev-vdW-DF2's lattice (a = 2.993 Å), and is 8.8 Å thick, with its lowest 57% of atoms held and Al outermost. In rev-vdW-DF2 it had the lowest surface energy of 8 endings of 5 low-index faces that aren't polar, each in its smallest cell, at chemical potentials midway between those of the film's equilibria with its two neighbouring solids. In rev-vdW-DF2's tests of this slab with Cl, CO and an adatom, a finer k-mesh than the energies' moved an energy of adsorption by up to 0.02 eV (0.9%), a wider cell (where the site was the same) by 0.02 eV (0.9%), and more held layers by 0.02 eV (1.2%), where the percentages are of those energies' mean size.", "method": "Plane-wave PAW DFT in our DFT code. rev-vdW-DF2 made the structures and vibrations, from starts that learned potentials proposed, and r²SCAN+rVV10, optB88-vdW and RPBE are single points on those structures. optB88-vdW is close kin to rev-vdW-DF2, so their agreement shows little, and RPBE has no dispersion, so it binds large fragments too weakly. A star marks what is adsorbed. Each fragment is alone in its cell on a clean face, where a film that grows is crowded and rough. Energies are electronic, with no zero-point energy unless they say so. The slab is Al48Ru36, with its lowest 48 atoms held, in a cell of 1.07 nm² by 27.5 Å, with a dipole correction. Its k-mesh is 2×2 shifted for structures and 3×3 for energies, which are extrapolated from a Gaussian smearing of 0.2 eV. Each energy had a search for lower electronic states. rev-vdW-DF2's also tested for a magnet, and the other methods have spin only where it found one. Wavenumbers are with the slab held still, so by the reduced mass the stretch of a bond to one of its atoms is too low, by up to about half where that atom is much the lighter. Reactants and products are each at their lowest found, and apart, from runs that aren't among those timed here. Free molecules and solids were relaxed in rev-vdW-DF2 too, in cells and meshes of their own, and each method has one cutoff for them and the slab. Atoms count as bonded within 1.22 times the sum of their covalent radii plus 0.1 Å, and hollows of different stacking aren't told apart.", "search": "The learned potential PET-MAD began 18 scans and 40 guesses with the bonds half made, and refined the lowest, which it also tried at 24 other places. Another learned potential climbed from 32 copies of the lowest tops. DFT tried 3 of the lowest paths, and a lower one may exist. Moves between sites and conformers are taken to be faster than the step. One calculator jumped between all these structures, which is the likely cause of any warning on its trajectory's energy.", "known_errors": ["Against 15 barriers of small molecules on Ru, Rh, Ir and NiAl, derived from measurements (three are those of functionals that match molecular beams, one of them RPBE), the mean absolute error was 0.41 eV (46% of the mean size) in rev-vdW-DF2, 0.50 (55%) in r²SCAN+rVV10, 0.35 (39%) in optB88-vdW and 0.16 (18%) in RPBE. On average rev-vdW-DF2 put the 7 from the gas 0.56 eV (77%) too low, the 5 splittings on the surface 0.29 eV (31%) too low and the 3 recombinations 0.28 eV (22%) too high. In rev-vdW-DF2, 29 differences between them of over 0.2 eV (0.87 on average) were 58% off, and 86% had the right sign. So rev-vdW-DF2 missed our pass mark (0.2 eV and 25%, with differences under 50% off and 85% right in sign). RPBE met it. Trends between faces are barely tested. No measured case had a halogen, a precursor or a large ligand, or was on Mo or a silicide.", "A random 162 steps were searched again on PET-MAD alone, about three times as hard and from another seed. In rev-vdW-DF2 its top was over 0.1 eV lower (about 14% of a typical barrier) in 24, and that much higher in 11. Only 10 of the lower ones were converged saddles that lead to the products, and those were at most 0.5 eV lower.", "As a test of the program alone, VASP made r²SCAN+rVV10 single points on the same structures for 1099 steps of smaller fragments without spin. Its barriers differed from our DFT code's by a mean 0.004 eV (0.6% of their mean size), and by at most 0.03."], "outcome": "The top is a saddle that was converged on DFT's forces, with a negative curvature along its mode. DFT relaxations from its two sides gave the structures before and after it. Those could stop at 0.05 eV/Å, so either may be a shelf and no true minimum.", "top_above_the_reactants_eV": {"rev-vdW-DF2": 0.96, "r²SCAN+rVV10": 0.95, "optB88-vdW": 0.94, "RPBE": 1.37, "range": "0.43 eV, 41% of their mean size (0.02 eV without RPBE)"}, "top_above_the_free_molecule_eV": {"rev-vdW-DF2": -1.98, "r²SCAN+rVV10": -1.97, "optB88-vdW": -2.12, "RPBE": -0.53, "range": "1.59 eV, 96% of their mean size (0.15 eV without RPBE)", "signs": "agree"}, "reaction_energy_eV": {"rev-vdW-DF2": -0.25, "r²SCAN+rVV10": -0.1, "optB88-vdW": -0.36, "RPBE": -0.22, "range": "0.26 eV, 112% of their mean size (0.26 eV without RPBE)", "signs": "agree"}, "rates": {"about": "By transition-state theory, at kT/h over the highest in free energy of the top and the two sides, with no tunnelling, diffusion or count of equivalent paths. Where two fragments meet, a constant is per site, and is to be multiplied by both coverages. The adsorbate's atoms vibrate harmonically on a rigid slab, with imaginary modes and those under 50 cm⁻¹ raised to that, which understates the entropy of what is loosely bound.", "°C": [200, 300, 400], "forward": {"rev-vdW-DF2_zero_point_change_to_the_top_eV": -0.08, "rev-vdW-DF2_prefactor_over_the_top_at_300_°C_per_s": "9.5e+11", "log10_rate_constant_per_s": {"rev-vdW-DF2": [2.6, 4.3, 5.4], "r²SCAN+rVV10": [2.7, 4.3, 5.5], "optB88-vdW": [2.7, 4.4, 5.5], "RPBE": [-1.8, 0.6, 2.3], "range": [4.5, 3.8, 3.2], "range_without_RPBE": [0.1, 0.1, 0.1]}}, "backward": {"rev-vdW-DF2_zero_point_change_to_the_top_eV": -0.03, "rev-vdW-DF2_prefactor_over_the_top_at_300_°C_per_s": "5.7e+11", "log10_rate_constant_per_s": {"rev-vdW-DF2": [-0.8, 1.4, 2.9], "r²SCAN+rVV10": [0.8, 2.7, 4.1], "optB88-vdW": [-1.8, 0.5, 2.2], "RPBE": [-5.0, -2.1, 0.0], "range": [5.8, 4.8, 4.1], "range_without_RPBE": [2.6, 2.2, 1.9]}}, "from_the_gas": {"about": "Of an ideal gas that is trapped at every collision, and then either leaves or takes this step, on 15 sites a nm².", "collisions_per_site_and_s_at_10_Pa": [8900.0, 8100.0, 7500.0], "log10_chance_per_collision": {"rev-vdW-DF2": [0.0, 0.0, 0.0], "r²SCAN+rVV10": [0.0, 0.0, 0.0], "optB88-vdW": [0.0, 0.0, 0.0], "RPBE": [-1.3, -2.3, -2.9], "range": [1.3, 2.3, 2.9], "range_without_RPBE": [0.0, 0.0, 0.0]}}}, "in_rev-vdW-DF2": {"apart": {"CH3CCC(CH3)O*": "C to 1 Al; O to 1 Al", "CH3CCCCH3*": "C to 1 Al; C to 2 Al", "O*": "O to 2 Al"}, "along_the_path": {"before": {"eV_against_the_top_on_the_structures_mesh": -0.1, "parting_C7–O12_Å": 1.55, "bonded": "C to 1 Al (×2); C to 2 Al; O to 2 Al"}, "top": {"eV_against_the_top_on_the_structures_mesh": 0.0, "parting_C7–O12_Å": 1.91, "bonded": "C to 1 Al (×2); C to 2 Al; O to 2 Al"}, "after": {"eV_against_the_top_on_the_structures_mesh": -1.05, "parting_C7–O12_Å": 3.75, "bonded": "C to 1 Al (×2); O to 2 Al"}}, "at_the_top": {"bonds_to_the_slab_Å": {"C5–Al(s)": [2.04], "C6–Al(s)": [1.98, 2.52], "C7–Al(s)": [2.04], "O12–Al(s)": [1.9, 1.95]}, "own_bonds_Å": {"C1–C5": 1.52, "C5–C6": 1.41, "C6–C7": 1.42, "C7–C8": 1.49}, "bader_charge_e": -3.08, "bader_charges_e": {"C1": -0.03, "C5": -0.66, "C6": -0.68, "C7": -0.39, "C8": 0.06, "O12": -1.37}, "work_function_eV": {"clean": 3.36, "with_it": 3.41}, "largest_move_of_a_slab_atom_Å": 0.22, "wavenumbers_cm-1": "230i 89 128 150 156 200 212 232 246 305 309 386 403 458 552 695 822 930 948 960 1037 1060 1191 1322 1340 1354 1404 1422 1425 1436 2861 2912 2931 2952 2969 2994", "structure_Å": "C1 0.00 0.00 2.73; H2 0.25 1.08 2.76; H3 -0.40 -0.24 3.73; H4 0.94 -0.57 2.63; C5 -1.02 -0.38 1.67; C6 -2.15 0.44 1.46; C7 -2.39 1.80 1.82; C8 -2.57 2.32 3.20; H9 -1.62 2.18 3.74; H10 -2.82 3.39 3.22; H11 -3.35 1.76 3.76; O12 -4.05 2.33 1.04; Al(s) -0.75 -1.78 0.21; Al(s) -3.28 -0.22 -0.01; Al(s) -1.52 2.47 0.10; Al(s) -4.03 3.97 0.08; Al(s) -5.58 1.58 0.09"}}, "notes": ["No barrier was sought between the gas and its adsorbed state."], "run_times": ["a search for a fragment's poses with the learned potential PET-MAD (96 atoms): 905 s on 16 vCPUs (AMD EPYC).", "a search for a step's saddles with the learned potential PET-MAD (96 atoms): 855 s on 16 vCPUs (AMD EPYC).", "rev-vdW-DF2 search for a saddle and its ends in our DFT code, with the learned potential PET-MAD choosing the steps (96 atoms): 1,453 s on 16 vCPUs (AMD EPYC).", "rev-vdW-DF2 relaxation of a slab in our DFT code (84 atoms): 28 s on 16 vCPUs (AMD EPYC).", "rev-vdW-DF2 single point on a slab in our DFT code, with a search for lower electronic states, 3 runs (84 to 96 atoms): 16 to 426 s each on 16 vCPUs (AMD EPYC).", "r²SCAN+rVV10 single point on a slab in our DFT code, with a search for lower electronic states, 2 runs (84 to 96 atoms): 105 to 169 s each on 16 vCPUs (AMD EPYC).", "optB88-vdW single point on a slab in our DFT code, with a search for lower electronic states, 2 runs (84 to 96 atoms): 30 to 76 s each on 16 vCPUs (AMD EPYC).", "RPBE single point on a slab in our DFT code, with a search for lower electronic states, 2 runs (84 to 96 atoms): 25 to 37 s each on 16 vCPUs (AMD EPYC).", "searches for saddles and their ends with a learned potential, and not DFT (96 atoms): 26 s on one shared H100.", "rev-vdW-DF2 force constants of an adsorbate by finite differences in our DFT code, 2 runs (96 atoms): 471 to 619 s each on 16 vCPUs (AMD EPYC)."]}